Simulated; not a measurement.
{"formula": "Mn3ZnC", "space_group": "Pm-3m", "property": "optical response and colour of a metal", "method": {"name": "r²SCAN", "program": "dft", "known_error": "In our tests on 21 metals, its reflectance near 633 nm missed the measured one by 4 percentage points in the median, but by 19 to 28 in copper, TiN and AuAl₂, and in an earlier test by 38 in VN."}, "notes": ["The spectrum is that of independent particles, without local fields or spin–orbit coupling. The free electrons' damping isn't calculated, but taken as 0.1 eV. The transitions between bands are smeared by 0.1 eV, and their lifetimes, which would smooth peaks and dips, are left out.", "A reflectance is a flat surface's at normal incidence, and the colour is that of its mirror reflection in daylight. They and ε are means over polarisations. The film is free-standing and has that mean ε, and the sunlight is AM1.5G. The sphere is far smaller than the wavelength, and a value for a range is a mean over photon energy. The dip is the lowest clear local minimum from 390 to 750 nm, and its place is only rough.", "These are the figures of the magnetic order that is given, and can change much with that order. The plasma energy and colour can be far off if the moments are false.", "The lowest plasmon is taken as the first energy at which ε₁ rises through zero with an ε₂ under 2, or under 5 if that zero is sharp. The strongest peak of energy loss can lie far higher. Over 8 eV ε₁ often grazes zero, so the plasmon can be many eV wide, and another zero could have counted. Its energy hasn't been tested against measurement.", "The remaining notes are on the crystal's structure and ground state.", "A non-collinear magnetic order, of which none was calculated, may be lower.", "r²SCAN can give a metal moments that are too large, or that the real one lacks, and can choose the wrong order.", "r²SCAN's large moments on Mn made several metals' volumes over 5% too large in our tests."], "caution": "The crystal's structure or ground state is in some doubt; see the notes after the results.", "structure": {"cell": {"a": 3.97}, "sites": [["Mn", "3c", 0, 0.5, 0.5], ["Zn", "1a", 0, 0, 0], ["C", "1b", 0.5, 0.5, 0.5]], "relaxed_in": "r²SCAN", "starting_structure": "a calculated one from the Materials Project"}, "values": {"unscreened_plasma_energy_of_free_electrons_eV": 3.83, "lowest_plasmon_eV": 15.71, "interband_onset_eV": null, "reflectance_percent": {"450 nm": 52, "550 nm": 47, "633 nm": 46, "650 nm": 46}, "permittivity_at_633_nm": {"ε1": 5.2, "ε2": 16}, "dip_in_reflectance": {"wavelength_nm": 600, "reflectance_percent": 45}, "interband_ε2": {"0.5 eV": 12, "0.75 eV": 19, "1 eV": 20, "1.25 eV": 18, "1.5 eV": 17, "2 eV": 16, "3 eV": 10, "5 eV": 9.5}, "colour_CIELAB": {"L*": 75, "a*": -2, "b*": -4, "C*": 5}, "sunlight_absorbed_by_an_opaque_piece_percent": 50, "daylight_through_a_10_nm_film_percent": 25, "absorption_of_a_small_sphere_in_water_um2_per_um3": {"400 to 700 nm": 16, "700 to 1350 nm": 6.0}, "mean_interband_ε2_from_800_to_2500_nm": 18}, "ground_state": {"method": "r²SCAN", "program": "dft", "energy_above_hull_meV_per_atom": 0, "magnetic_order": "ferromagnetic", "kind_of_order_is_decided_in_this_method": false}, "notes_on_the_results": {"notes": ["The mean ε₁ first rises through zero at 0.72 eV, but with an ε₂ of 22 that is too damped to count as a plasmon. The lowest zero that is sharp, or has little loss, is the plasmon at 15.71 eV.", "Up to 8 eV, the mean ε₂ of the transitions between bands has local peaks of 20 at 1.0 eV, 20 at 2.4 eV and 11 at 5.6 eV. It is already over 1 at 0.3 eV, the lowest energy that is looked at, so no onset is given. A clear window, in which it stays under 1 just above the plasmon, is looked for only where the plasmon lies under 5 eV.", "Between 0.5 and 5 eV, a small sphere of it in water absorbs with its most prominent peak at 3.68 eV, where its cross-section for each volume is 41 μm² per μm³ and ε is 0.78 + 7.1i. The sphere's plasmon needs ε₁ near −3.5 and a small ε₂.", "The remaining notes are on the crystal's structure and ground state.", "The magnetic order is undecided, since the lowest states are too close to rank with confidence."]}, "run_times": {"this_property": ["r²SCAN single point with independent-particle optics (5 atoms, 2,048 k-points, 36 empty bands, spin-polarised): 81 s on 4 vCPUs (AMD EPYC)."]}}